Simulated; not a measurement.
{"formula": "Sr3GeBr2", "space_group": "Immm", "property": "refractive index and optical absorption", "method": {"name": "r²SCAN+rVV10 by independent particles, moved to HSE06's gap, without excitons, local fields, phonons or spin–orbit coupling", "program": "dft", "known_error": "In our tests on 54 crystals with direct gaps over 1.2 eV, it missed the refractive index measured below the gap by 3% on average, while Abbe numbers were about a quarter too high, and absorption near the edge was often only half the measured."}, "notes": ["Coordinates of k are in the reciprocal axes of the conventional cell."], "caution": "Some of these results are doubtful; see the notes after them.", "structure": {"cell": {"a": 4.597, "b": 6.265, "c": 13.865}, "sites": [["Sr", "2a", 0, 0, 0], ["Sr", "4i", 0, 0, 0.3549], ["Ge", "2d", 0.5, 0, 0.5], ["Br", "4j", 0.5, 0, 0.1774]], "relaxed_in": "r²SCAN+rVV10", "starting_structure": "a calculated one, made by putting other elements into a structure from the Materials Project or the Crystallography Open Database and relaxing it with the learned potential PET-OMat"}, "values": {"refractive_index_at_long_wavelengths": 3.04, "electronic_permittivity": 9.25, "refractive_index_at_589_nm": 2.8, "refractive_index_at_589_nm_by_polarisation": {"along a": 2.19, "along b": 2.96, "along c": 3.16}, "birefringence_at_long_wavelengths": 0.528, "birefringence_at_589_nm": 0.973, "abbe_number": null, "onset_of_direct_absorption_at_1_per_μm_eV": 0.5, "onset_above_band_gap_eV": 0.03, "onset_of_direct_absorption_at_10_per_μm_eV": 1.36, "direct_absorption_at_589_nm_per_μm": 26, "efficiency_of_an_ideal_solar_cell_0.5_μm_thick_by_direct_absorption_percent": 12.8}, "ground_state": {"method": "r²SCAN+rVV10", "program": "dft", "energy_above_hull_meV_per_atom": 0, "magnetic_order": "none"}, "notes_on_the_results": {"notes": ["Every transition is moved up by 0.17 eV, which makes the least direct gap 0.48 eV, as in HSE06. That is also its band gap, to within 0.02 eV.", "The transition across r²SCAN+rVV10's least direct gap, at the zone-boundary point k = (0, 0, 1), is weak: its Kane energy 2|p|²/m is 0.42 eV, as a mean over polarisations (1.3 along a, 0.00 along b and 0.00 along c). The first transition at that point whose mean Kane energy is 1 eV or more lies 2.00 eV higher.", "Some polarisation reaches 1 per μm at 0.48 eV, and at 0.91 eV all of them do, a spread of 0.43 eV. By axis, it is first reached at 0.48 eV along a, 0.77 eV along b and 0.91 eV along c.", "Up to 7 eV, the mean ε₂, smoothed by 0.1 eV, has peaks of 6.8 at 2.4 eV and 4.1 at 5.5 eV.", "Light of 589 nm lies above the direct gap, so the index there is the real part of a complex one, which we haven't tested and which can change fast with the wavelength. The mean index doesn't rise from 656 nm to 486, where it is 2.99 and 2.45, so it has no Abbe number.", "Sunlight (AM1.5G) offers 66.8 mA/cm² above the band gap of 0.46 eV, of which a film 500 nm thick on a mirror, with no reflection at its front, absorbs 65.7. With only the radiative loss of a perfect absorber with that gap, a film's efficiency would be 12.8%.", "Where absorption is strong near so narrow a direct gap, a small error in that gap changes the index greatly, even at long wavelengths. So the index, the permittivity and any birefringence may be far off.", "The onsets share the error of HSE06's gap. In our tests on 27 semiconductors to which it gave under 1 eV, HSE06 missed the measured gap by 0.2 eV on average.", "The remaining notes are on the crystal's structure and ground state.", "In r²SCAN+rVV10, a gap as narrow as this crystal's is often half the real one, or less."]}, "run_times": {"this_property": ["HSE06 single point with band energies, 2 runs (6 atoms, 72 k-points): 17 s (bands at 1 k-point) and 25 s (bands at 4 k-points) on 16 vCPUs.", "r²SCAN+rVV10 single point with independent-particle optics (6 atoms, 160 k-points, 80-point k-mesh for the optics, 79 bands, k·p interpolation between the k-points): 27 s on 4 vCPUs (AMD EPYC).", "r²SCAN+rVV10 single point with independent-particle optics (6 atoms, 160 k-points, 1 k-point for the optics, 24 empty bands): 15 s on 4 vCPUs (AMD EPYC).", "Together these used 14 vCPU-minutes."]}}